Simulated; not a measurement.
{"fragment": "WBr5", "formula": "WBr5", "covered_by": "W*, 23 in the cell, or 18.5 a nm²", "face": "tetragonal WSi₂(112)", "about": "Part of a network of reactions for the thermal atomic layer deposition of WSi2 on itself. The slab was cut from the crystal at rev-vdW-DF2's lattice (a = 3.226, c = 7.858 Å), and is 8.4 Å thick, with its lowest 57% of atoms held and Si outermost. In rev-vdW-DF2 it had the lowest surface energy of 19 endings of 9 low-index faces that aren't polar, each in its smallest cell, at chemical potentials midway between those of the film's equilibria with its two neighbouring solids. In rev-vdW-DF2's tests of this slab with Cl, CO and an adatom, a finer k-mesh than the energies' moved an energy of adsorption by up to 0.005 eV (0.3%), a wider cell (where the site was the same) by 0.04 eV (2.4%), and more held layers by 0.09 eV (5.5%), where the percentages are of those energies' mean size. Its outer atoms shift off their symmetric places, in patterns that lie within 0.02 eV a cell of one another. The film is taken to be this form of the crystal, though it may grow in another, or be amorphous.", "method": "Plane-wave PAW DFT in our DFT code. rev-vdW-DF2 made the structures and vibrations, from starts that learned potentials proposed, and r²SCAN+rVV10, optB88-vdW and RPBE are single points on those structures. optB88-vdW is close kin to rev-vdW-DF2, so their agreement shows little. RPBE has no dispersion, so it binds large fragments too weakly, to the slab and to each other. A star marks what is adsorbed. Energies are electronic, with no zero-point energy unless they say so. PET-MAD ran with D3 dispersion. The slab is W24Si60, with its lowest 48 atoms held, in a cell of 1.24 nm² by 27.5 Å, with a dipole correction. Its k-mesh is 2×2 shifted for structures and 3×3 for energies, which are extrapolated from a Gaussian smearing of 0.2 eV. Each energy had a search for lower electronic states. rev-vdW-DF2's also tested for a magnet, and the other methods have spin only where it found one. In a bond or a structure the slab's atoms are marked (s) and the layer's (l), and z is from the slab's highest atom under the layer alone. Atoms count as bonded within 1.22 times the sum of their covalent radii plus 0.1 Å, and hollows of different stacking aren't told apart. The layer serves as the surface. Its atoms stay near their places in the lowest arrangement found in which all touch the slab, and none of the slab's moves by over about 1.8 Å. Each energy is taken against that layer alone. Whatever the equation names is added to the whole layer. Whether such a layer would form, or last at a process's temperature, isn't tested here.", "the_layer_alone_in_rev-vdW-DF2": {"copies_by_their_bonds": {"W to 1 Si": 8, "W to 5 Si and 2 W": 5, "W to 2 Si": 4, "W to 3 Si and 1 W": 3, "W to 2 Si and 1 W": 2, "W to 5 Si and 1 W": 1}, "contacts_of_bonding_length_between_copies": {"W–W": 73}}, "known_errors": ["Against 9 binding energies of H, O and small molecules on Ru, Rh and Ir, derived from measurements, the mean absolute error was 0.33 eV (29% of the mean size) in rev-vdW-DF2, 0.49 (43%) in r²SCAN+rVV10, 0.33 (29%) in optB88-vdW and 0.29 (25%) in RPBE. In rev-vdW-DF2, all of them were too strong. RPBE's error is mostly that of NH₃ and two alkanes, which it binds too weakly or not at all. In rev-vdW-DF2, 7 differences between them of over 0.2 eV (0.61 on average) were 25% off, and 100% had the right sign. So rev-vdW-DF2 missed our pass mark (0.2 eV and 25%, with differences under 50% off and 85% right in sign). Trends between faces are barely tested. No measured case had a halogen, a precursor or a large ligand, or was on Mo or a compound.", "In all 26 whole reactions that were checked against tabulated enthalpies (of metal halides, carbonyls and RuO₄), all four methods put the way from the gaseous precursor to the film too far uphill, by a mean 1.6 to 1.9 eV a molecule (47% to 57% of the mean size). Their spread doesn't show this error, and how it's shared among the steps is unknown.", "That check is of clean faces. Among spectators only two values were checked, water's binding among O on Ru and CO's barrier to burning among O on Rh (with 0.44 of a layer, against the measured 0.5), and the mean absolute error was 0.18 eV (20% of the mean size) in rev-vdW-DF2, 0.33 (37%) in r²SCAN+rVV10, 0.18 (21%) in optB88-vdW and 0.27 (30%) in RPBE. These are too few for a pass.", "A lower arrangement may exist. A fragment that is no step's reactant has seldom had such a start.", "Of 161 random states and tops on covered faces, a search twice as long from another seed found one lower by over 0.1 eV for 29 (18%), by 1.12 eV at most, and only a higher one for 25. It found one for 1 of the 2 that had none.", "In 14 random cases with no spin in the narrower cells, VASP's r²SCAN+rVV10 gave the saddles' heights over their two ends within 0.008 eV of this program's on average (1.0% of their mean size), and 0.04 eV at worst."], "search": "The learned potential PET-MAD relaxed 112 starts, and then 96 changes to the lowest. The starts brought the free molecule down onto the layer, and as that could bond its centre to the surface, 72 more were docked. Another learned potential relaxed the lowest again, with more starts. DFT relaxed 3 of the proposed structures.", "outcome": "No minimum was found in which it and the layer both stay whole. In rev-vdW-DF2 the lowest of the starts that broke gave WBr* + 4 Br*.", "run_times": ["a search for a fragment's layers with the learned potential PET-MAD (112 atoms): 5,081 s on 16 vCPUs (AMD EPYC).", "anneals by molecular dynamics, and relaxations with a learned potential, and not DFT (107 atoms): 39 s on one shared H100.", "relaxations with a learned potential, and not DFT, 2 runs (107 to 113 atoms): 2 to 44 s each on one shared H100.", "rev-vdW-DF2 relaxation of a slab in our DFT code, 7 runs (107 to 113 atoms): 163 to 416 s each on 16 vCPUs (AMD EPYC, Intel Xeon).", "rev-vdW-DF2 single point on a slab in our DFT code, with a search for lower electronic states, 3 runs (107 atoms): 27 to 498 s each on 16 vCPUs (AMD EPYC).", "a search for a fragment's poses with the learned potential PET-MAD (113 atoms): 2,127 s on 16 vCPUs (Intel Xeon).", "r²SCAN+rVV10 single point on a slab in our DFT code, with a search for lower electronic states (107 atoms): 396 s on 16 vCPUs (Intel Xeon).", "optB88-vdW single point on a slab in our DFT code, with a search for lower electronic states (107 atoms): 53 s on 16 vCPUs (AMD EPYC).", "RPBE single point on a slab in our DFT code, with a search for lower electronic states (107 atoms): 47 s on 16 vCPUs (AMD EPYC)."]}